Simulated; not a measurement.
{"formula": "BiAuO3", "space_group": "Pnma", "property": "point defect", "of": {"defect": "Au vacancy"}, "method": {"name": "HSE06 supercell at one k-point, with the atoms held where r²SCAN+rVV10 left them after a search in PBEsol, and corrected for its size", "program": "VASP 6.6.1, with our DFT code for the band gap and the permittivities, and pydefect 0.10.1 for the correction"}, "notes": ["Charges from +1 to −3 were calculated, in a supercell of 80 atoms whose images lie 11.2 Å apart. There, at one mean-value k-point, away from Γ, VASP relaxed 31 defect structures with PBEsol, and then, with r²SCAN+rVV10, the best at each charge that the defect held. A relaxation stops, often at its first step in the second functional, once it is predicted to gain under 4 meV more in the first or 8 meV in the second, and that gain is counted. One that runs out of steps may have up to 50 meV left. The size correction (after Kumagai and Oba) uses a static permittivity taken as 13 to 33 by axis. In our DFT code's perturbation theory with r²SCAN a polar vibration is too near zero in frequency to fix the permittivity, and that vibration is taken as real and very soft.", "At a charge of −1 or above, the vacancy's holes can bond the anions around it in many ways. So further starting structures brought those anions together, or moved one towards the empty site. The most promising new structures, if any, were also relaxed in r²SCAN+rVV10, and count where it finds them clearly lower. A still lower one isn't ruled out.", "Only the nearest neighbours are listed, so longer bonds may be left out.", "The remaining notes are on the crystal's structure and ground state.", "In our tests on compounds of Rh, Ir, Pd, Pt or Au with oxygen or a halogen, the gap in r²SCAN+rVV10 was typically 30 to 50% narrower than HSE06's, which may itself be too wide."], "caution": "Some of these results are doubtful; see the notes after them.", "values": {"host_band_gap_eV": 2.02, "stable_charges": null, "transition_levels": [{"charges": "+1/0", "above_valence_band_eV": null, "below_conduction_band_eV": null}, {"charges": "0/-1", "above_valence_band_eV": null, "below_conduction_band_eV": null}, {"charges": "-1/-3", "above_valence_band_eV": null, "below_conduction_band_eV": null}]}, "structure": {"cell": {"a": 7.458, "b": 6.935, "c": 5.59}, "sites": [["Bi", "4c", 0.0915, 0.25, 0.4824], ["Au", "4a", 0, 0, 0], ["O", "4c", 0.4291, 0.25, 0.657], ["O", "8d", 0.1212, 0.5467, 0.6875]], "relaxed_in": "r²SCAN+rVV10", "starting_structure": "a calculated one from the Alexandria database"}, "ground_state": {"method": "r²SCAN+rVV10", "program": "our DFT code", "energy_above_hull_meV_per_atom": 40, "magnetic_order": "none"}, "notes_on_the_results": {"notes": ["VASP then ran HSE06 on four of the defect's structures and on the perfect cell, with the atoms held. Those are the states that were stable in r²SCAN or might become so, and the hybrid hasn't tested any other charge. The valence-band top is the perfect cell's highest level, moved by r²SCAN's step from its k-point to the true top, and the gap of 2.0 eV is HSE06's by our DFT code. These values leave out spin–orbit coupling, which widens the ground state's gap by 0.04 eV.", "As the Fermi level rises through the gap, the defect's charge seems to go from +1 to 0, then −1, then −3. (+1/0) isn't settled, and came out 0.64 eV above the valence-band top and 1.38 eV below the conduction-band bottom. (0/−1) isn't settled, and came out 0.78 eV above the valence-band top and 1.24 eV below the conduction-band bottom. (−1/−3) isn't settled: at a charge of −2, the search for a trapped hole found only one that has at most a quarter of its orbital on any one atom, and whose depth this method can't give. Such a carrier can still be a small polaron that one atom shares with its neighbours. By r²SCAN or r²SCAN+rVV10, with the self-interaction taken out, most that we examined had over two thirds of their orbital on seven atoms. Whatever that state's energy, the charges −1 and −3 cross 0.97 eV above the valence-band top and 1.05 eV below the conduction-band bottom. The charge of −1 may not be stable at all, since the state at a charge of −2 may lie lower.", "Counting from the valence-band top, the study from r²SCAN+rVV10's energies, in the same gap, has (+1/−1) at 0.60 eV; (−1/−3) unsettled at 0.88 eV. Not all of that study's levels are settled.", "At a charge of −3, its 4 nearest O (at first 2.00 Å away) move about 0.2 Å outwards. At a charge of −1, one O atom nearby moves 1.4 Å, and then has 1 O at 1.47 Å. At a charge of 0, with one unpaired electron and 65% of the atoms' spin on five O, one O atom nearby moves 1.4 Å, and then has 1 O at 1.46 Å. At a charge of +1, one O atom nearby moves 1.3 Å, and then has 1 O at 1.48 Å, while one other O atom moves 1.3 Å, and 4 atoms have between them formed 2 O–O bonds of 1.47 Å.", "At a charge of +1, HSE06 leaves a force of 0.9 eV/Å, net of any in the perfect cell, on an atom, so that state might gain up to some tenths of an eV by relaxing.", "The remaining notes are on the crystal's structure and ground state.", "Another structure of this formula, one built by analogy with a form of LaAuO₃, in space group Pbcm, lies 34 meV per atom below the crystal."], "on_the_method": {"known_error": "This sort of defect wasn't checked systematically, but donors' levels deeper than 0.1 eV were 0.3 eV from measured ones on average, and anion vacancies' 0.5 eV."}}, "run_times": {"this_property": ["Our DFT code, r²SCAN single point, 2 runs (20 atoms): 10 s (36 k-points) and 22 s (144 k-points) on 4 vCPUs.", "Our DFT code, r²SCAN single point with band energies, 5 runs (20 atoms): from 21 s (36 k-points, bands at 73 k-points) to 46 s (36 k-points, bands at 47 k-points) on 4 vCPUs (Intel Xeon), summing to 2.5 min.", "Our DFT code, HSE06 single point with band energies (20 atoms, 54 k-points, bands at 4 k-points): 89 s on 16 vCPUs (AMD EPYC).", "Our DFT code, r²SCAN DFPT Γ-point phonons, permittivity and Born charges with their ground state (20 atoms, 72 k-points, further k-points of its own for the field's response): 7 s on one H100 GPU.", "pydefect, finite-size charge corrections, 41 runs: 1 to 5 s each on 4 vCPUs, summing to 93 s.", "Its runs, timed or not, include those on the perfect crystal, and the semilocal search for the defect's structures."]}}